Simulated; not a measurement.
{"formula": "Mn2CoSn3", "space_group": "Cmmm", "property": "surface energy and work function", "of": {"face": "(1 1 0)", "termination": "half a plane of MnSn, with Sn at 1.58 Å beneath it as cut"}, "method": {"name": "r²SCAN on a slab", "program": "dft", "known_error": "In our r²SCAN tests on four faces of Fe and Ni, work functions were 0.25 to 1.0 eV too low, and Fe's mean surface energy matched measurement; other magnets' are untested."}, "notes": ["The slab was started in the crystal's magnetic order, and no other was tried at the face.", "The surface stress is rough: in our test on one face of a metal, it went from 0.8 to 1.9 N/m with the mesh and the thickness.", "The moments are sizes, for each element's outermost atoms, however deep those lie. Each is within a sphere whose radius is about 0.4 of its atom's shortest bond, so a change in that bond at the face changes the value by that alone.", "The cut leaves half of one plane on each side, and a face that ends in a whole plane can have very different values.", "The slab is bare and stoichiometric. A learned potential (PET-OMat) chose its cut and starting positions, from which r²SCAN relaxed it. A reconstruction may have been missed, and no other thickness was tried.", "The values leave out spin–orbit coupling.", "The remaining notes are on the crystal's structure and ground state.", "r²SCAN puts the magnetic metals Cr, Fe and Co too low in energy beside many of their compounds, so one that has been made can seem unstable, most of all where that element is among its competing phases. r²SCAN puts grey tin, the reference for Sn, about 0.1 eV per atom too far below white tin, the metal (against the real difference in Mehl et al., arXiv:2010.07168). So a metal's formation energy can be about 0.1 eV too high for each Sn atom, as our fit to measured intermetallics also finds, with a wide scatter. That changes its energy above the hull only where elemental Sn is a competing phase.", "r²SCAN can give a metal moments that are too large, or that the real one lacks, and can choose the wrong order.", "r²SCAN's large moments on Mn made several metals' volumes over 5% too large in our tests."], "structure": {"cell": {"a": 5.53, "b": 9.229, "c": 4.528}, "sites": [["Mn", "4e", 0.25, 0.25, 0], ["Co", "2a", 0, 0, 0], ["Sn", "2b", 0.5, 0, 0], ["Sn", "4j", 0, 0.1659, 0.5]], "relaxed_in": "r²SCAN", "starting_structure": "a calculated one from the Open Quantum Materials Database", "slab": {"atoms": 36, "thickness_A": 14.2, "surface_cell": {"a": 5.38, "b": 9.06, "gamma": 90.0}}}, "values": {"surface_energy_J_per_m2": 0.89, "work_function_eV": 4.33, "tensile_surface_stress_averaged_over_directions_N_per_m": 1.5, "outer_atoms_move_out_from_slab_middle_A": {"Sn": -0.04, "Mn": -0.11}, "moment_within_spheres_of_topmost_atoms_μB": {"Mn": 3.79, "Co": 1.58}, "their_moment_within_spheres_in_the_crystal_μB": {"Mn": 3.46, "Co": 1.65}}, "ground_state": {"method": "r²SCAN", "program": "dft", "energy_above_hull_meV_per_atom": 78, "magnetic_order": "ferromagnetic"}, "notes_on_the_results": {"notes": ["The cut breaks 12.3 Mn–Sn (2.69 to 2.76 Å), 4.1 Co–Sn (2.77 Å), 4.1 Mn–Co (2.69 Å), 4.1 Mn–Mn (2.77 Å) and 4.1 Sn–Sn (3.17 Å) bonds per nm², for the two new faces together.", "Another cut of this face gives 0.92 J/m², as the mean of its two sides."]}, "run_times": {"this_property": ["The learned potential PET-OMat, first guess at the structure, which DFT may not use (6 atoms): 7 s on 4 vCPUs (AMD EPYC).", "The learned potential PET-OMat, screening and relaxations of candidate slabs, 3 runs (at most 96 atoms): from 32 s (1 face) to 2.6 min (12 faces) on 16 vCPUs (AMD EPYC), summing to 3.8 min.", "r²SCAN relaxation in a fixed cell, 5 runs (spin-polarised, cell with vacuum): from 53 s (18 atoms, 49 k-points, 4 steps) to 4.1 min (36 atoms, 28 k-points, 5 steps) on 16 vCPUs (Intel Xeon), summing to 9.1 min.", "r²SCAN relaxation in a fixed cell (36 atoms, 28 k-points, spin-polarised, cell with vacuum, 5 steps): 6 s on one H100 GPU.", "r²SCAN single point, 5 runs (spin-polarised): from 53 s (6 atoms, 1,815 k-points) to 15 min (12 atoms, 900 k-points) on 4 vCPUs, summing to 35 min.", "r²SCAN single point, 7 runs (spin-polarised): from 29 s (12 atoms, 900 k-points) to 3.6 min (18 atoms, 132 k-points, cell with vacuum) on 16 vCPUs, summing to 13 min.", "Together these used 9.2 vCPU-hours and 6 s of an H100.", "These runs were for 6 cuts of its faces together."]}}